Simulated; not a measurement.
{"formula": "CaAg4In4", "space_group": "I4/m", "property": "optical response and colour of a metal", "method": {"name": "r²SCAN", "program": "dft", "known_error": "In our tests on 21 metals, its reflectance near 633 nm missed the measured one by 4 percentage points in the median, but by 19 to 28 in copper, TiN and AuAl₂, and in an earlier test by 38 in VN."}, "notes": ["The spectrum is that of independent particles, without local fields or spin–orbit coupling. The free electrons' damping isn't calculated, but taken as 0.1 eV. The transitions between bands are smeared by 0.1 eV, and their lifetimes, which would smooth peaks and dips, are left out.", "A reflectance is a flat surface's at normal incidence, and the colour is that of its mirror reflection in daylight. They and ε are means over polarisations. The film is free-standing and has that mean ε, and the sunlight is AM1.5G. The sphere is far smaller than the wavelength, and a value for a range is a mean over photon energy.", "r²SCAN puts the filled d bands of Ag too high, so any transitions from them begin too low, in a true metal by some tenths of an eV.", "The lowest plasmon is taken as the first energy at which ε₁ rises through zero with an ε₂ under 2, or under 5 if that zero is sharp. The strongest peak of energy loss can lie far higher. Over 8 eV ε₁ often grazes zero, so the plasmon can be many eV wide, and another zero could have counted. Its energy hasn't been tested against measurement."], "structure": {"cell": {"a": 9.233, "c": 4.877}, "sites": [["Ca", "2a", 0, 0, 0], ["Ag", "8h", 0.3034, 0.4001, 0], ["In", "8h", 0.0994, 0.6364, 0]], "relaxed_in": "r²SCAN", "starting_structure": "a calculated one from the Alexandria database"}, "values": {"unscreened_plasma_energy_of_free_electrons_eV": 5.21, "least_unscreened_plasma_energy_over_polarisations_eV": 4.58, "polarisation_of_plasmon_and_onset": "along c", "lowest_plasmon_eV": 10.53, "interband_onset_eV": null, "reflectance_percent": {"450 nm": 76, "550 nm": 76, "633 nm": 72, "650 nm": 72}, "permittivity_at_633_nm": {"ε1": -16, "ε2": 29}, "interband_ε2": {"0.5 eV": 66, "0.75 eV": 50, "1 eV": 53, "1.25 eV": 41, "1.5 eV": 35, "2 eV": 28, "3 eV": 8.0, "5 eV": 2.5}, "plasmonic_quality_−ε1/ε2_at_633_nm": 0.53, "colour_CIELAB": {"L*": 89, "a*": -3, "b*": -1, "C*": 3}, "sunlight_absorbed_by_an_opaque_piece_percent": 27, "daylight_through_a_10_nm_film_percent": 15, "width_of_hyperbolic_range_eV": 0.0, "absorption_of_a_small_sphere_in_water_um2_per_um3": {"400 to 700 nm": 10, "700 to 1350 nm": 3.0}, "mean_interband_ε2_from_800_to_2500_nm": 47}, "ground_state": {"method": "r²SCAN", "program": "dft", "energy_above_hull_meV_per_atom": 114, "magnetic_order": "none"}, "notes_on_the_results": {"notes": ["The free electrons' plasma energy is 5.21 eV (4.6 across c and 6.3 along c). The plasmon is given for light polarised along c, where the crystal conducts best. With the transitions between bands, the lowest plasmon lies at 10.53 eV, where that polarisation's ε₁ rises through zero and ε₂, with the free electrons' part, is 0.66.", "For light polarised along c, the ε₂ of the transitions between bands is already over 1 at 0.3 eV, the lowest energy that is looked at, so no onset is given. A clear window, in which it stays under 1 just above the plasmon, is looked for only where the plasmon lies under 5 eV.", "At 633 nm, depending on the polarisation, it reflects 69% across c and 76% along c, a contrast of 7 points.", "The absorption of a small sphere of it in water has no strong, clear peak between 0.5 and 5 eV, but rises to 204 μm² per μm³ by 5 eV. The sphere's plasmon needs ε₁ near −3.5 and a small ε₂.", "From 0.82 eV to 1.03 eV, ε₁ is negative for one polarisation and positive for another, and that is the widest of several such stretches. But to count as hyperbolic it has to be larger in size than ε₂ in both, and no such range is 0.05 eV wide. Within that stretch it comes nearest at 0.92 eV, where ε is 3.3 + 50i across c and −45 + 64i along c."]}, "run_times": {"this_property": ["r²SCAN single point with independent-particle optics (9 atoms, 320 k-points, 80-point k-mesh for the optics, 135 bands, k·p interpolation between the k-points): 1.9 min on 4 vCPUs (Intel Xeon)."]}}